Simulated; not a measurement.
{"series": "Exchange of hydroxide, oxide or water for C₂H₂O₄, to give V(V) with n × oxalate, at a net charge of +1", "what_changes": "the number of ligands, n", "about": "These values are gathered from the members' own records, and the series may have further members that aren't given here. A pair of members is compared in the methods that have both. The methods disagree on it if two put it in opposite orders, each by more than any stated margin, and it's otherwise too close to tell if one is within that margin. Signs are counted likewise. A percentage is null where the mean size is within the margin. Agreement between methods doesn't show that they're right.", "quantities": [{"quantity": "log₁₀ K of exchange, with 12 outer waters", "methods_and_checks": ["Single points in def2-TZVPD and SMD water, with any CCSD(T) in a local approximation (DLPNO) and near its basis limit, on B3LYP-D4's structures and vibrations of the lowest forms that a learned potential proposed, at 25 °C. Any CCSD(T) has ωB97M-V's outer waters. All methods share their arrangements, which scatter by about 6 kJ/mol a solute, so small differences between members may be chance. We found too few measured constants of this sort to check it. As a rough guide, this is the check of our binding constants. Against 553 binding constants that were measured, or follow from measured constants, ωB97M-V's values with 12 outer waters were 2.5 powers of ten off on average (50% of their mean size), with a mean error of +1.8.", {"for": ["n = 1"], "about": "The local approximation can err more for a metal's oxo ions than for other species. On seven such reactions it was within 0.04 eV of canonical CCSD(T) for four, and off by 1.0, 2.2 and 2.3 powers of ten for the rest, the last being for HMnO₄'s pKa with no outer waters, which it puts at −2.0 against the canonical −4.3 (about 50% off)."}], "members": [{"member": "n = 1", "note": "[VO₂(H₂O)₄]⁺ + C₂H₂O₄ ⇌ [VO(C₂HO₄)(OH)(H₂O)₂]⁺ + 2 H₂O. Its record lists a doubt.", "ωB97M-V": -2.0, "PBE0-D3(BJ)": -0.7, "r²SCAN-D4": 0.1}, {"member": "n = 2", "note": "[VO(C₂HO₄)(OH)(H₂O)₂]⁺ + C₂H₂O₄ ⇌ [VO(C₂HO₄)(C₂H₂O₄)(OH)(H₂O)₂]⁺. Its record lists a doubt.", "ωB97M-V": -2.0, "PBE0-D3(BJ)": -2.1, "r²SCAN-D4": -3.3}]}, {"quantity": "log₁₀ K of exchange, with no outer waters", "methods_and_checks": ["Single points in def2-TZVPD and SMD water, with any CCSD(T) in a local approximation (DLPNO) and near its basis limit, on B3LYP-D4's structures and vibrations of the lowest forms that a learned potential proposed, at 25 °C. Each species' form was chosen by ωB97M-V, allowing for outer waters, and so needn't be its lowest without them, or in another method. We found too few measured constants of this sort to check it. As a rough guide, this is the check of our binding constants. Against 553 binding constants that were measured, or follow from measured constants, ωB97M-V's values with no outer waters were 9.3 powers of ten off on average (185% of their mean size), with a mean error of +9.3.", {"for": ["n = 1"], "about": "The local approximation can err more for a metal's oxo ions than for other species. On seven such reactions it was within 0.04 eV of canonical CCSD(T) for four, and off by 1.0, 2.2 and 2.3 powers of ten for the rest, the last being for HMnO₄'s pKa with no outer waters, which it puts at −2.0 against the canonical −4.3 (about 50% off)."}], "members": [{"member": "n = 1", "note": "[VO₂(H₂O)₄]⁺ + C₂H₂O₄ ⇌ [VO(C₂HO₄)(OH)(H₂O)₂]⁺ + 2 H₂O. Its record lists a doubt.", "ωB97M-V": -1.4, "PBE0-D3(BJ)": -0.5, "r²SCAN-D4": 0.2, "LC-ωPBE-D3(BJ)": -1.1}, {"member": "n = 2", "note": "[VO(C₂HO₄)(OH)(H₂O)₂]⁺ + C₂H₂O₄ ⇌ [VO(C₂HO₄)(C₂H₂O₄)(OH)(H₂O)₂]⁺. Its record lists a doubt.", "ωB97M-V": -3.7, "PBE0-D3(BJ)": -4.3, "r²SCAN-D4": -4.2, "LC-ωPBE-D3(BJ)": -4.3}]}, {"quantity": "the product's shortest bond from the centre to that ligand, in Å", "methods_and_checks": ["B3LYP-D4 in C-PCM water, with no outer waters. Each species' form was chosen by ωB97M-V, allowing for outer waters, and so needn't be its lowest without them, or in another method."], "members": [{"member": "n = 1", "note": "In [VO(C₂HO₄)(OH)(H₂O)₂]⁺.", "B3LYP-D4": 1.924}, {"member": "n = 2", "note": "In [VO(C₂HO₄)(C₂H₂O₄)(OH)(H₂O)₂]⁺.", "B3LYP-D4": 1.871}]}]}